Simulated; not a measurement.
{"formula": "Na2PdSe2", "space_group": "Cmc2_1", "property": "Seebeck coefficient against doping and temperature", "of": {"carriers": "electrons"}, "method": {"name": "Boltzmann equation at a constant relaxation time, on r²SCAN's bands with spin–orbit coupling", "program": "The DFT code and BoltzTraP2 26.3.1", "known_error": "In our tests on 18 doped crystals with gaps under 1 eV in r²SCAN, it missed 76 measured coefficients by 24 μV/K in the median, and nine in ten by under 100. Our checks add no k-points between the lines that a note describes, so a value can occasionally be off by several times what they show, above all where many bands cross near an edge, as in a supercell."}, "notes": ["Each mass is that of one parabolic band with as many electrons and the same conductivity or Seebeck coefficient. Those are of the electrons alone, and count the undoped crystal's own among them.", "While one sign of carrier conducts, the coefficient depends on how the relaxation time changes with energy, and not on its length. The second set of values has scattering in proportion to the density of states, which in doped crystals missed measurements by more, nearly always falling short, and sometimes had the wrong sign.", "The highest power factor is sought among the dopings of 10¹⁷ to 10²¹ per cm³ that give the coefficient the carriers' own sign, and leave the Fermi level within 0.5 eV of the gap.", "Doping only moves the Fermi level in the static crystal's bands, which is crude at 10²¹ per cm³. Phonon drag and polarons are left out, and whether the crystal can be so doped or so heated isn't calculated."], "caution": "Some of these results are doubtful; see the notes after them.", "values": {"net_doping_per_cm3": [1e+18, 1e+19, 1e+20, 1e+21], "seebeck_coefficient_microvolt_per_K": {"300 K": [-576, -379, -186, -51], "600 K": [-657, -460, -265, -100], "900 K": [-453, -502, -316, -138]}, "seebeck_coefficient_with_scattering_by_density_of_states_microvolt_per_K": {"300 K": [-548, -350, -158, -18], "600 K": [-616, -419, -223, -51], "900 K": [-497, -456, -265, -87]}, "seebeck_coefficient_by_axis_microvolt_per_K": {"a": {"300 K": [-575, -378, -186, -54], "600 K": [-660, -462, -267, -106], "900 K": [-510, -510, -321, -146]}, "b": {"300 K": [-604, -405, -207, -40], "600 K": [-658, -464, -265, -66], "900 K": [-26, -450, -291, -88]}, "c": {"300 K": [-576, -378, -185, -36], "600 K": [-646, -449, -253, -76], "900 K": [-353, -475, -292, -105]}}, "conductivity_over_relaxation_time_1e18_per_ohm_m_s": {"300 K": [0.047, 0.47, 4.6, 41], "600 K": [0.044, 0.44, 4.3, 39], "900 K": [0.093, 0.41, 4.0, 36]}, "conductivity_over_relaxation_time_by_axis_1e18_per_ohm_m_s": {"a": {"300 K": [0.11, 1.1, 11, 97], "600 K": [0.1, 1.0, 10, 94], "900 K": [0.22, 1.0, 9.7, 90]}, "b": {"300 K": [0.0053, 0.054, 0.58, 6.1], "600 K": [0.0058, 0.058, 0.59, 5.0], "900 K": [0.018, 0.054, 0.51, 4.0]}, "c": {"300 K": [0.024, 0.23, 2.3, 18], "600 K": [0.021, 0.21, 2.1, 16], "900 K": [0.046, 0.19, 1.8, 14]}}, "undoped_seebeck_coefficient_microvolt_per_K": {"600 K": -447, "900 K": -331}, "undoped_seebeck_coefficient_with_scattering_by_density_of_states_microvolt_per_K": {"600 K": -550, "900 K": -437}, "undoped_seebeck_coefficient_by_axis_microvolt_per_K": {"a": {"600 K": -633, "900 K": -419}, "b": {"600 K": 305, "900 K": 183}, "c": {"600 K": -155, "900 K": -199}}, "undoped_conductivity_over_relaxation_time_1e18_per_ohm_m_s": {"600 K": 0.0021, "900 K": 0.075}, "undoped_conductivity_over_relaxation_time_by_axis_1e18_per_ohm_m_s": {"a": {"600 K": 0.0045, "900 K": 0.17}, "b": {"600 K": 0.0006, "900 K": 0.018}, "c": {"600 K": 0.0013, "900 K": 0.039}}, "undoped_carriers_of_each_sign_per_cm3": {"600 K": 3.6e+16, "900 K": 1.4e+18}, "fermi_level_above_the_conduction_band_bottom_eV": {"300 K": [-0.11, -0.05, 0.02, 0.18], "600 K": [-0.28, -0.16, -0.03, 0.17], "900 K": [-0.41, -0.28, -0.1, 0.14]}, "conductivity_mass_in_electron_masses": {"300 K": [0.61, 0.61, 0.61, 0.69], "600 K": [0.64, 0.64, 0.65, 0.73], "900 K": [0.7, 0.7, 0.7, 0.78]}, "seebeck_mass_in_electron_masses": {"300 K": [1.9, 1.9, 1.8, 1.7], "600 K": [1.8, 1.8, 1.8, 1.8], "900 K": [1.8, 1.8, 1.8, 1.8]}, "highest_power_factor_over_relaxation_time_1e10_W_per_m_K2_s": {"300 K": 17, "600 K": 41, "900 K": 69}, "doping_at_that_power_factor_per_cm3": {"300 K": 2e+20, "600 K": 5e+20, "900 K": 9e+20}, "seebeck_coefficient_at_that_power_factor_microvolt_per_K": {"300 K": -148, "600 K": -146, "900 K": -148}, "gap_of_these_bands_eV": 0.9}, "structure": {"cell": {"a": 3.711, "b": 10.707, "c": 11.319}, "sites": [["Na", "4a", 0, 0.0634, 0], ["Na", "4a", 0, 0.3242, 0.2205], ["Pd", "4a", 0, 0.3648, 0.8788], ["Se", "4a", 0, 0.0468, 0.2592], ["Se", "4a", 0, 0.2225, 0.4998]], "relaxed_in": "r²SCAN", "starting_structure": "a calculated one from the Materials Project"}, "ground_state": {"method": "r²SCAN", "program": "dft", "energy_above_hull_meV_per_atom": 0, "magnetic_order": "none"}, "notes_on_the_results": {"notes": ["The undoped crystal's own electrons and holes change the coefficient by 10 μV/K or more up to 10¹⁹ per cm³ at 900 K, and the second set's often at heavier doping and lower temperature too. Those values hang on the gap, and on giving electrons and holes the same relaxation time. r²SCAN usually makes a gap too narrow. HSE06 gives these bands a gap of 1.54 eV.", "The bands have a gap of 0.90 eV, against a gap of 0.91 eV without spin–orbit coupling.", "Within 0.3 eV of their bottom, the conduction bands have minima at a point near k = (0.25, 0.1, 0) (2 valleys), at a point near k = (0.23, 0.01, 0.5) (2 valleys, 0.23 eV higher) and at a point near k = (0.24, 1, 0.5) (2 valleys, in one spin–orbit branch, 0.28 eV higher). Here k is in the reciprocal axes of the conventional cell. Valleys with a barrier of under 15 meV between them count as one. Where the coupling parts the spins, a valley that is named for a point may lie beside it. Where two bands cross, the interpolation can make the crossing look like a valley.", "The sums count the calculated bands' states within 1.2 eV of the band edges, with BoltzTraP2's limit on the Fermi function's argument (fd._FD_XMAX) set to 60. For the second set, our script finds the mean squared velocity at each energy in bins of 0.005 meV, on up to eight randomly shifted k-meshes.", "BoltzTraP2 interpolated the bands from 607 k-points that symmetry leaves distinct, and misses further points near the edges by about 1 meV. The crystal's lattice planes lie up to 11.3 Å apart, so each k-point near a band edge was put on a line of 12 across the zone, at right angles to those planes. As a check, the sums were repeated with lines of half as many, and with a Fourier series that is smoother from one line to the next, each time with other random shifts. That changes the given tables of Seebeck coefficients and conductivities by 4% or less, with a coefficient's size taken as at least 86 μV/K and at most 500.", "The undoped values hang on the gap, and the coefficient above all on the assumption that electrons and holes have the same relaxation time. At 600 K they hold only for a perfect crystal, since a real one's defects can outnumber so few carriers. At 300 K so few carriers cross the gap that they aren't given.", "The values without an axis are for grains of all orientations side by side. It can conduct under 5% as well along b as it does at best, so the coefficient there is of little use, and a few carriers of the other sign can set it.", "The remaining notes are on the crystal's structure and ground state.", "An estimate puts this formula's other structure higher. It rests on a stored DFT result in the DFT code's r²SCAN+rVV10, shifted by a fit to the scale of the DFT code's r²SCAN. Only the shift depends on a structure that a learned potential relaxed.", "At its size, the gap in r²SCAN is typically 20 to 40% too narrow, by our tests, and can be under half the real one."]}, "run_times": {"this_property": ["r²SCAN+SOC single point with band energies, 3 runs (10 atoms, 48 k-points): from 27 s (bands at 151 k-points) to 40 s (bands at 40 k-points) on 16 vCPUs, summing to 1.7 min.", "r²SCAN+SOC single point with band energies, 2 runs (10 atoms, 48 k-points): 3.4 min (bands at 139 k-points) and 4.1 min (bands at 138 k-points) on 4 vCPUs (Intel Xeon).", "BoltzTraP2, band interpolation and Boltzmann transport, 3 runs (10 atoms, 16 bands): from 23 s (435 irreducible k-points) to 26 s (607 irreducible k-points) on 4 vCPUs (AMD EPYC), summing to 72 s.", "BoltzTraP2, band interpolation and search for valleys (10 atoms, 16 bands, 336 irreducible k-points): 3 s on 4 vCPUs (AMD EPYC).", "Together these used 62 vCPU-minutes."]}}